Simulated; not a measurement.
{"formula": "Mg2Ti3O8", "space_group": "C2/m", "property": "refractive index and optical absorption", "method": {"name": "r²SCAN by independent particles, moved to HSE06's gap, without excitons, local fields, phonons or spin–orbit coupling", "program": "dft", "known_error": "In our tests on 54 crystals with direct gaps over 1.2 eV, it missed the refractive index measured below the gap by 3% on average, while Abbe numbers were about a quarter too high, and absorption near the edge was often only half the measured."}, "notes": ["The onsets share the error of HSE06's gap. In our tests on 35 oxides of early transition metals to which it gave over 4 eV, HSE06's gap was always wider than the measured one, mostly an edge of absorption, by 1.0 eV on average.", "Coordinates of k are in the reciprocal axes of the conventional cell.", "The remaining notes are on the crystal's structure and ground state.", "The gap in r²SCAN is typically 20 to 30% too narrow, by our tests."], "values": {"refractive_index_at_long_wavelengths": 2.11, "electronic_permittivity": 4.45, "refractive_index_at_589_nm": 2.17, "refractive_index_at_589_nm_by_polarisation": {"nearly perpendicular to the bc plane": 2.07, "along b": 2.22, "at 7° from c": 2.22}, "birefringence_at_long_wavelengths": 0.134, "birefringence_at_589_nm": 0.148, "abbe_number": 24, "onset_of_direct_absorption_at_1_per_μm_eV": 4.43, "onset_above_band_gap_eV": 0.32, "onset_of_direct_absorption_at_10_per_μm_eV": 4.71, "direct_absorption_at_589_nm_per_μm": 0, "efficiency_of_an_ideal_solar_cell_0.5_μm_thick_by_direct_absorption_percent": 0.0}, "structure": {"cell": {"a": 10.329, "b": 5.924, "c": 4.931, "beta": 110.89}, "sites": [["Mg", "4i", 0.2763, 0, 0.8487], ["Ti", "2a", 0, 0, 0], ["Ti", "4h", 0, 0.267, 0.5], ["O", "4i", 0.1077, 0, 0.4168], ["O", "4i", 0.3946, 0, 0.5806], ["O", "8j", 0.1152, 0.2255, 0.9042]], "relaxed_in": "r²SCAN", "starting_structure": "a calculated one from the Alexandria database"}, "ground_state": {"method": "r²SCAN", "program": "dft", "energy_above_hull_meV_per_atom": 62, "magnetic_order": "none"}, "notes_on_the_results": {"notes": ["Every transition is moved up by 1.17 eV, which makes the least direct gap 4.23 eV, as in HSE06. The band gap in HSE06 is 4.11 eV, and without phonons nothing is absorbed between the two.", "The transition across r²SCAN's least direct gap, at a point near k = (0.23, 0, −0.46), is weak: its Kane energy 2|p|²/m is 0.02 eV, as a mean over polarisations. The first transition at that point whose mean Kane energy is 1 eV or more lies 1.51 eV higher.", "The polarisations' onsets lie close together: their spread, from where one reaches 1 per μm to where all do, is 0.08 eV.", "Up to 11 eV, the mean ε₂, smoothed, has peaks of 6.3 at 5.7 eV and 8.2 at 8.7 eV.", "The remaining notes are on the crystal's structure and ground state.", "Another structure of this formula, one from the Materials Project in space group P6_3mc, lies 14 meV per atom below the crystal."]}, "run_times": {"this_property": ["HSE06 single point with band energies (13 atoms, 64 k-points, bands at 3 k-points): 17 s on 16 vCPUs (AMD EPYC).", "r²SCAN single point with independent-particle optics, 2 runs (13 atoms, 135 k-points): 17 s (1 k-point for the optics, 35 empty bands) and 6.2 min (49 empty bands) on 4 vCPUs (AMD EPYC).", "Together these used 31 vCPU-minutes."]}}